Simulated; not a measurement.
{"formula": "BiGeSbO6", "space_group": "P312", "property": "electronic permittivity and Born charges", "method": {"name": "HSE06 perturbation theory, with the ions held, on the structure from r²SCAN", "program": "dft", "known_error": "In our tests of HSE06 on 19 crystals without moments, the electronic permittivity was typically 2% from the measured one, and at worst 35% too low."}, "notes": ["The indices and the reflectance, at normal incidence, hold well below the gap and above the vibrations, and the polarisability is by Clausius and Mossotti's relation. A single permittivity is a mean over directions, and the single index and the reflectance follow from the mean electronic permittivity. The principal indices are listed lowest first, and the birefringence is their spread.", "Tensors have x along a and y in the plane of a and b, and a Born tensor is that of the atom at its site's listed position, with a row for each direction of the field.", "The structure's stability wasn't tested in HSE06.", "The values leave out spin–orbit coupling.", "The remaining notes are on the crystal's structure and ground state.", "With spin–orbit coupling a gap in r²SCAN is usually too narrow, so it needn't be nearer the real one than the gap without."], "values": {"electronic_permittivity": 4.42, "refractive_index": 2.1, "principal_refractive_indices": [2.099, 2.103, 2.103], "birefringence": 0.004, "reflectance_below_the_gap": 0.126, "electronic_polarisability_Å3_per_formula_unit": 14.6, "electronic_permittivity_tensor": [[4.42, 0, 0], [0, 4.42, 0], [0, 0, 4.4]], "born_charges_e": [{"site": "Bi", "mean": 5.11, "tensor": [[4.76, 0, 0], [0, 4.76, 0], [0, 0, 5.82]]}, {"site": "Ge", "mean": 4.24, "tensor": [[4.5, 0, 0], [0, 4.5, 0], [0, 0, 3.72]]}, {"site": "Sb", "mean": 4.82, "tensor": [[5.05, 0, 0], [0, 5.05, 0], [0, 0, 4.36]]}, {"site": "O", "mean": -2.36, "tensor": [[-2.3, 0.13, 0.59], [0.15, -2.47, -1.1], [0.57, -0.98, -2.32]]}]}, "structure": {"cell": {"a": 5.139, "c": 5.016}, "sites": [["Bi", "1a", 0, 0, 0], ["Ge", "1d", "1/3", "2/3", 0.5], ["Sb", "1f", "2/3", "1/3", 0.5], ["O", "6l", 0.0118, 0.3778, 0.2868]], "relaxed_in": "r²SCAN", "starting_structure": "a calculated one, made by putting other elements into a structure from the Materials Project or the Crystallography Open Database and relaxing it with the learned potential PET-OMat"}, "ground_state": {"method": "r²SCAN", "program": "dft", "energy_above_hull_meV_per_atom": 4, "magnetic_order": "none"}, "notes_on_the_results": {"notes": ["The remaining notes are on the crystal's structure and ground state.", "Without spin–orbit coupling, a wide gap in r²SCAN of an oxide of Bi is typically within about 10% of the measured edge of absorption."]}, "run_times": {"this_property": ["HSE06 single point (9 atoms, 3×3×3 k-mesh): 7 s on 16 vCPUs (AMD EPYC).", "HSE06 DFPT permittivity and Born charges with their ground state (9 atoms, 3×3×3 k-mesh, further k-points of its own for the field's response): 74 s on 16 vCPUs (Intel Xeon).", "Together these used 22 vCPU-minutes."]}}